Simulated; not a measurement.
{"formula": "BaScO2F", "space_group": "P4/mmm", "property": "phonon spectrum", "method": {"name": "harmonic phonons by finite displacements in r²SCAN", "program": "Our DFT code for the forces and phonopy 4.13 for the interpolation, with our own scripts for the force constants and sums", "known_error": "In our tests of r²SCAN, 11 of 136 crystals with a measured structure had an imaginary mode, and in 7 crystals whose lowest mode was at 20i to 73i cm⁻¹, VASP's lay within 9 cm⁻¹ of it."}, "notes": ["The force constants are from frozen waves at 24 distinct wavevectors, on a superlattice that is at least 23 Å across.", "The LO–TO splitting is from Born charges and ε∞ found by perturbation theory in our DFT code with r²SCAN.", "The optical frequencies at Γ are without the shift of the longitudinal modes.", "The zone's boundary is listed only where a wave doubles the cell.", "The dispersion's lines are in the reciprocal axes of the conventional cell, and run from Γ up to the wave that doubles the primitive cell. A point with * is interpolated, which is least sure for the lowest branches, and can make a real mode imaginary. At ζ = 0 the longitudinal modes have their shift for that direction.", "A negative frequency is an imaginary one.", "The remaining notes are on the crystal's structure and ground state.", "The gap in r²SCAN is typically 20 to 30% too narrow, by our tests."], "caution": "Some of these results are doubtful; see the notes after them.", "structure": {"cell": {"a": 4.164, "c": 4.161}, "sites": [["Ba", "1a", 0, 0, 0], ["Sc", "1d", 0.5, 0.5, 0.5], ["O", "2e", 0, 0.5, 0.5], ["F", "1c", 0.5, 0.5, 0]], "relaxed_in": "r²SCAN", "starting_structure": "a calculated one from the Alexandria database"}, "values": {"has_imaginary_modes": true, "most_imaginary_frequency_cm-1": -68, "most_imaginary_at": "A", "highest_frequency_cm-1": 693, "optical_frequencies_at_gamma_cm-1": [47, 111, 129, 129, 196, 196, 249, 249, 287, 458, 458, 500], "highest_longitudinal_frequency_at_gamma_cm-1": 655, "frequencies_at_zone_boundary_cm-1": {"A": [-68, -68, 79, 82, 114, 114, 294, 294, 360, 360, 378, 390, 455, 468, 690], "X": [44, 87, 112, 135, 148, 200, 206, 212, 260, 262, 287, 435, 471, 497, 638], "M": [50, 92, 92, 117, 192, 192, 212, 229, 229, 378, 378, 433, 457, 495, 692], "R": [65, 70, 84, 88, 178, 191, 206, 240, 302, 344, 401, 405, 426, 470, 640], "Z": [86, 86, 141, 145, 145, 177, 201, 201, 256, 256, 265, 454, 454, 468, 532]}, "dispersion_cm-1": {"(ζ, 0, 0)": {"ζ = 0": [0, 0, 0, 47, 111, 129, 156, 196, 198, 249, 287, 385, 458, 500, 655], "ζ = 1/8*": [27, 40, 59, 63, 125, 133, 169, 199, 204, 253, 285, 395, 456, 500, 657], "ζ = 1/4": [37, 67, 86, 104, 141, 158, 190, 206, 226, 263, 278, 423, 448, 499, 652], "ζ = 3/8*": [43, 82, 105, 127, 147, 191, 198, 210, 251, 268, 279, 439, 456, 498, 642], "ζ = 1/2": [44, 87, 112, 135, 148, 200, 206, 212, 260, 262, 287, 435, 471, 497, 638]}, "(ζ, ζ, 0)": {"ζ = 0": [0, 0, 0, 47, 111, 129, 156, 196, 198, 249, 287, 385, 458, 500, 655], "ζ = 1/8*": [33, 48, 74, 84, 136, 142, 165, 200, 217, 265, 284, 401, 455, 499, 661], "ζ = 1/4": [44, 76, 107, 131, 164, 182, 186, 192, 270, 277, 312, 430, 455, 497, 671], "ζ = 3/8*": [49, 88, 99, 146, 180, 188, 192, 217, 250, 344, 359, 440, 456, 496, 685], "ζ = 1/2": [50, 92, 92, 117, 192, 192, 212, 229, 229, 378, 378, 433, 457, 495, 692]}, "(0, 0, ζ)": {"ζ = 0": [0, 0, 0, 111, 129, 129, 172, 196, 196, 249, 249, 391, 458, 458, 584], "ζ = 1/8*": [35, 35, 63, 124, 131, 131, 188, 197, 197, 251, 251, 397, 459, 459, 581], "ζ = 1/4": [62, 62, 108, 137, 137, 149, 198, 198, 224, 252, 252, 416, 456, 456, 569], "ζ = 3/8*": [81, 81, 132, 143, 143, 170, 200, 200, 254, 254, 255, 446, 454, 454, 548], "ζ = 1/2": [86, 86, 141, 145, 145, 177, 201, 201, 256, 256, 265, 454, 454, 468, 532]}}, "density_of_states": {"bin_width_cm-1": 40, "percent_of_modes": [1, 10, 13, 10, 8, 9, 8, 8, 5, 3, 6, 10, 4, 0, 0, 1, 4, 1], "percent_imaginary": 0.4}, "mean_frequency_cm-1": null, "zero_point_energy_meV_per_atom": null, "vibrational_entropy_J_per_K_mol_atoms": null, "isochoric_heat_capacity_J_per_K_mol_atoms": null}, "ground_state": {"method": "r²SCAN", "program": "our DFT code", "energy_above_hull_meV_per_atom": 75, "magnetic_order": "none"}, "notes_on_the_results": {"notes": ["There are imaginary modes at 1 of the 24 wavevectors that were calculated. The lowest calculated mode is 68i cm⁻¹ at A. It has 45% of its kinetic energy on O, 45% on F and 11% on Ba. F moves furthest. So the crystal would distort at 0 K, unless zero-point motion prevents it. Heat can make such a structure stable, which harmonic phonons can't show.", "The sums over the modes don't count as values, since they need every mode to be real. With every imaginary mode, which is 0.4% of all, taken as a real one of the same size, the sums over the zone give a mean frequency of 269 cm⁻¹, a zero-point energy of 50.0 meV per atom, and at 298 K an entropy of 26.3 and a heat capacity of 21.1 J/(K·mol of atoms). The lowest gap in the spectrum runs from 500 to 532 cm⁻¹."]}, "run_times": {"this_property": ["Our DFT code, r²SCAN single point, 59 runs: from 6 s (5 atoms, 128 k-points) to 40 s (20 atoms, 32 k-points) on 4 vCPUs, summing to 19 min.", "Our DFT code, r²SCAN single point, 36 runs (40 atoms, 16 k-points): 6 to 53 s each on 16 vCPUs (AMD EPYC), summing to 8.2 min.", "Our DFT code, r²SCAN DFPT permittivity and Born charges with their ground state (5 atoms, 128 k-points, further k-points of its own for the field's response): 20 s on 4 vCPUs (Intel Xeon).", "phonopy, phonon spectrum and thermal properties from given force constants (5 atoms): 2 s on 4 vCPUs (Intel Xeon).", "phonopy, phonon density of states from given force constants (5 atoms): 2 s on 4 vCPUs (Intel Xeon).", "phonopy, phonon dispersion from given force constants (5 atoms): 1 s on 4 vCPUs (Intel Xeon).", "Together these used 3.5 vCPU-hours."]}}